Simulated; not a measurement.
{"property": "formation energy and charge levels of a defect in a 2D semiconductor or insulator", "host": "monolayer WS₂ (2H)", "formula": "WS2", "defect": "an adatom of Hf", "symbol": "Hf_ad", "series": ["Adatoms on monolayer WS₂, with what is put in changing", "Monolayers with Hf as an adatom, with the host changing", "Hf_ad in monolayer WS₂, with the biaxial strain changing"], "method": "Plane-wave PAW DFT in our DFT code, on a free-standing monolayer that repeats only in its plane, with no symmetry and no vibrations. r²SCAN+rVV10 made 111 rough relaxations in a cell of 48 sites at one k-point, from different sites, remade bonds, random moves and net spins, and from the lowest neutral shapes among 120 relaxations in the learned potential PET-MAD and in another. r²SCAN+rVV10 relaxed the lowest few at each charge in the main cell of 108 sites at Γ, and HSE06, which has no dispersion here, relaxed the lowest few of those, and each charge's shape at the next. r²SCAN+rVV10 also tried HSE06's lowest. rev-vdW-DF2 relaxed only r²SCAN+rVV10's lowest, or failing that HSE06's. Each of these three functionals has its own lattice, which is held. Forces were brought under 0.025 eV/Å. The charges from −2 to +2 were tried. The screened hybrid is a single point on HSE06's structure. It is r²SCAN with a share of exact exchange that follows the sheet's calculated screening, from 7% at short range to 100% at long range. Spin–orbit coupling is only in the values that name it, which are single points with any moment along the normal. Each listed charge's lowest state in the main cell was tested by our DFT code's search for lower electronic states. A charged cell is corrected to a lone defect by our own form of the dielectric-slab correction (after Komsa and others, Phys. Rev. X 4, 031044), with r²SCAN+rVV10's static polarisabilities and the far atoms' potentials.", "lab_check_and_known_error": "This kind missed its lab check for levels, sites and ionisation energies, and passed it for the type of doping. The levels were measured by tunnelling in Mo and W dichalcogenides on substrates, while these sheets are free, and are themselves uncertain by 0.1 to 0.35 eV. With spin–orbit shifts added, HSE06's one-electron levels missed 21 measured depths by 0.30 eV on average (14% of the gap, against a mark of 10%), mostly by being shallower, and ordered 87% of clearly different pairs rightly. Its charge transition levels missed 12 by 0.29 eV (15%), the screened hybrid's by 0.27 (14%), and both ordered only 55% rightly. HSE06 had the measured type of doping in 24 of 26 cases, and the site, shape or spin in 10 of 14, some of them measured on thicker crystals, and two hosts' ionisation energies missed by 3% on average. Before doubtful measurements were set aside those were 25 of 29, 10 of 15 and, for three hosts, 6%. No formation energy was checked against a measurement. In r²SCAN+rVV10, and mostly in Mo and W dichalcogenides, a cell about twice as large moved formation energies and levels by 0.02 eV on average (under 1% of the mean energy or gap), though a shallow carrier's can move by 0.2. In that functional VASP repeated 49 formation energies to 0.02 eV on average (0.7% of their mean size), and 99 levels to under 0.01 eV (0.3% of the gap). In 59 cases from across this kind, a search with three times the starts found an HSE06 state that was over 0.1 eV lower (4% of a typical gap) at 10 of 195 charges, by up to 0.85 eV, though at none in a Mo or W dichalcogenide.", "definitions": "A defect counts as named while its guests stay near their sites and no other atom leaves its own by most of a bond. Other defects of the same atoms, such as swaps, weren't searched in full. Charge transition levels are thermodynamic, between the lowest shapes and spins found at each charge, and include the weakly screened energy of charging a sheet in vacuum. Of the band gaps, only the screened hybrid's and G₀W₀'s have that energy too, so a level just beyond another method's edge (a negative depth) can be inside a free sheet's gap. The screened hybrid's depths can be a few tenths of an eV too large, as its gap is mostly wider than G₀W₀'s and lacks spin–orbit coupling. A substrate or a dielectric would narrow the gap, and make donors and acceptors shallower. A carrier spreads over the cell if its mean weight on the outer half of the atoms is over 60% of that on all. A charge that is only such a carrier isn't counted, and a method that doesn't hold a charge has no value for its levels. A defect that is positive at mid-gap acts as a donor, and one that is negative as an acceptor, while a neutral one may still be a deep trap. There two charges are given where a level lies within 0.1 eV, and a neutral defect's spread carrier counts as given up. The screening length is 2π times the in-plane polarisability. One-electron levels are Kohn–Sham eigenvalues above that method's valence band, aligned by the far atoms with no charge correction. They're among the ten bands on either side of the last filled one, less those that spread over the cell. Without spin or spin–orbit coupling each holds two electrons. HSE06's solid reservoirs have r²SCAN+rVV10's cells, which are scaled to its own minimum unless they hold layers, chains or molecules. In a limit that is rich in one of the host's elements, the monolayer sets the other's, and no further compound is considered. A method in which the monolayer is unstable against its elements has no such limits. Heights count from the bent sheet, and nearest atoms are in Å from the defect's middle, with z along the normal. Moments are Hirshfeld's. A small v is a vacancy.", "notes": ["In HSE06 and r²SCAN+rVV10 neutral Hf_ad is metastable, since the same atoms are lower as another defect, which is described at the end. No barrier between them was calculated, and no other neutral value is of that form.", "Hf_ad(0) has another spin within 0.05 eV in HSE06, so its spin is undecided.", "In r²SCAN+rVV10 the level to the charge -2 lies well inside the conduction band, and isn't listed."], "host_values": {"lattice_constants_Å": {"HSE06": [3.159], "r²SCAN+rVV10": [3.17], "rev-vdW-DF2": [3.173]}, "bonds_in_HSE06_Å": {"W–S": [2.4]}, "band_gap_eV": {"HSE06": 2.36, "screened hybrid": 2.93, "r²SCAN+rVV10": 1.97, "rev-vdW-DF2": 1.86, "r²SCAN+rVV10 with spin–orbit coupling": 1.71, "G₀W₀ from r²SCAN, on HSE06's structure": 2.7}, "valence_band_from_the_vacuum_eV": {"HSE06": -6.11, "screened hybrid": -6.43, "r²SCAN+rVV10": -5.95, "rev-vdW-DF2": -5.93, "r²SCAN+rVV10 with spin–orbit coupling": -5.72}, "static_screening_length_in_r²SCAN+rVV10_Å": 37.7, "formation_energy_eV_per_formula_unit": {"HSE06": -2.74, "r²SCAN+rVV10": -2.55, "rev-vdW-DF2": -2.49}}, "formation_energy_when_neutral_eV": {"caution": "Some of these results are doubtful; see the notes after them.", "from hcp Hf": {"HSE06": 4.68, "r²SCAN+rVV10": 4.5, "rev-vdW-DF2": 4.43}, "notes_on_the_results": {"caution": ["At the charge 0 the same atoms were 2.2 eV lower as another defect, in HSE06, which isn't counted."]}}, "energy_released_as_the_free_neutral_atom_joins_the_sheet_eV": {"HSE06": 1.43, "r²SCAN+rVV10": 2.18, "rev-vdW-DF2": 2.05}, "charge_with_the_Fermi_level_at_mid_gap": {"HSE06": "+1", "screened hybrid": "+1", "r²SCAN+rVV10": "+1", "rev-vdW-DF2": "+1"}, "charges_stable_within_the_gap": {"HSE06": [1, 0], "screened hybrid": [2, 1, 0, -1]}, "charge_transition_levels": [{"transition": "(+2/+1)", "from_the_vacuum_eV": {"HSE06": -6.19, "screened hybrid": -6.26, "r²SCAN+rVV10": -6.28, "rev-vdW-DF2": -6.44, "r²SCAN+rVV10 with spin–orbit coupling": -6.28}, "above_the_valence_band_eV": {"HSE06": -0.07, "screened hybrid": 0.17, "r²SCAN+rVV10": -0.33, "rev-vdW-DF2": -0.51, "r²SCAN+rVV10 with spin–orbit coupling": -0.56}, "below_the_conduction_band_eV": {"HSE06": 2.44, "screened hybrid": 2.76, "r²SCAN+rVV10": 2.3, "rev-vdW-DF2": 2.37, "r²SCAN+rVV10 with spin–orbit coupling": 2.27}}, {"transition": "(+1/0)", "caution": "Some of these results are doubtful; see the notes after them.", "from_the_vacuum_eV": {"HSE06": -4.51, "screened hybrid": -4.59, "r²SCAN+rVV10": -4.67, "rev-vdW-DF2": -4.86, "r²SCAN+rVV10 with spin–orbit coupling": -4.68}, "above_the_valence_band_eV": {"HSE06": 1.6, "screened hybrid": 1.84, "r²SCAN+rVV10": 1.29, "rev-vdW-DF2": 1.07, "r²SCAN+rVV10 with spin–orbit coupling": 1.04}, "below_the_conduction_band_eV": {"HSE06": 0.76, "screened hybrid": 1.09, "r²SCAN+rVV10": 0.69, "rev-vdW-DF2": 0.79, "r²SCAN+rVV10 with spin–orbit coupling": 0.67}, "notes_on_the_results": {"caution": ["At the charge 0 the same atoms were 2.2 eV lower as another defect, in HSE06, which isn't counted."]}}, {"transition": "(0/-1)", "caution": "Some of these results are doubtful; see the notes after them.", "from_the_vacuum_eV": {"HSE06": -3.71, "screened hybrid": -3.67, "r²SCAN+rVV10": -3.78, "rev-vdW-DF2": -4.0, "r²SCAN+rVV10 with spin–orbit coupling": -3.81}, "above_the_valence_band_eV": {"HSE06": 2.41, "screened hybrid": 2.76, "r²SCAN+rVV10": 2.17, "rev-vdW-DF2": 1.93, "r²SCAN+rVV10 with spin–orbit coupling": 1.92}, "below_the_conduction_band_eV": {"HSE06": -0.04, "screened hybrid": 0.17, "r²SCAN+rVV10": -0.2, "rev-vdW-DF2": -0.06, "r²SCAN+rVV10 with spin–orbit coupling": -0.21}, "notes_on_the_results": {"caution": ["At the charge 0 the same atoms were 2.2 eV lower as another defect, in HSE06, which isn't counted. At the charge -1 the same atoms were 2.8 eV lower as another defect, in r²SCAN+rVV10's rough search, which isn't counted."]}}], "agreement_of_the_methods": "HSE06, r²SCAN+rVV10 and rev-vdW-DF2 agree on the sign of the formation energy from the elements, and span 0.25 eV, or 5% of the largest. HSE06, screened hybrid, r²SCAN+rVV10 and rev-vdW-DF2 agree on its charge at mid-gap. From the vacuum, the 4 functionals' (+2/+1) levels span 0.25 eV, or 11% of HSE06's gap. From the vacuum, the 4 functionals' (+1/0) levels span 0.35 eV, or 15% of HSE06's gap. From the vacuum, the 4 functionals' (0/-1) levels span 0.33 eV, or 14% of HSE06's gap.", "states": [{"charge": 2, "method": "HSE06", "net_spin_μB": 2, "structure": "One Hf lies 1.60 Å beyond the sheet's outer plane of atoms, in line with a site of W along the normal, with 3 S at 2.45 Å and 1 W at 3.16 Å.", "largest_moments_μB": ["Hf 1.45", "S 0.07", "S 0.07", "S 0.07", "W 0.05"], "Bader_charges_e": ["Hf +1.55"], "one_electron_levels_in_the_gap_eV": {"HSE06": ["0.23 (×2): up, filled, 55% on Hf, 24% on S, 21% on W", "1.39: up, empty, 45% on Hf, 31% on S, 24% on W", "1.88 (×2): up, empty, 35% on S, 34% on W, 31% on Hf", "2.10: up, empty, 43% on W, 38% on Hf, 19% on S", "2.34: up, empty, 51% on W, 30% on Hf, 19% on S", "1.86: down, empty, 35% on S, 34% on W, 31% on Hf", "2.10 (×4): down, empty, 39% on W, 38% on S, 23% on Hf"], "r²SCAN+rVV10 with spin–orbit coupling": ["0.03: filled", "0.14: filled", "0.79: empty", "1.17: empty", "1.21: empty", "1.27: empty", "1.32 (×2): empty", "1.45: empty", "1.48: empty", "1.54: empty"]}, "charge_correction_eV": 3.75, "nearest_atoms": ["Hf 0.00 0.00 3.18", "S 0.00 1.86 1.58", "S 1.61 -0.93 1.58", "S -1.61 -0.93 1.58", "W 0.00 0.00 0.01"]}, {"charge": 1, "method": "HSE06", "net_spin_μB": 3, "structure": "One Hf lies 1.73 Å beyond the sheet's outer plane of atoms, in line with a site of W along the normal, with 3 S at 2.53 Å and 1 W at 3.28 Å.", "largest_moments_μB": ["Hf 2.01", "S 0.11", "S 0.11", "S 0.11", "W 0.07", "W 0.07", "W 0.07"], "Bader_charges_e": ["Hf +1.15"], "one_electron_levels_in_the_gap_eV": {"HSE06": ["0.77 (×2): up, filled, 62% on Hf, 22% on S, 16% on W", "1.07: up, filled, 56% on Hf, 26% on S, 19% on W", "2.25 (×2): up, empty, 38% on S, 37% on W, 25% on Hf", "2.20: down, empty, 47% on W, 36% on S, 17% on Hf"], "r²SCAN+rVV10 with spin–orbit coupling": ["0.47: filled", "0.55: filled", "0.71: filled", "1.47: empty", "1.51: empty", "1.58: empty", "1.62 (×2): empty", "1.65: empty"]}, "charge_correction_eV": 0.94, "nearest_atoms": ["Hf 0.00 0.00 3.31", "S 0.00 1.85 1.59", "S 1.61 -0.93 1.59", "S -1.61 -0.93 1.59", "W 0.00 0.00 0.03"], "next_states_found": [{"higher_by_eV": {"HSE06": 0.25}, "net_spin_μB": 1, "structure": "One Hf lies 1.75 Å beyond the sheet's outer plane of atoms, in line with a site of W along the normal, with 3 S at 2.52 and 2.55 (×2) Å and 1 W at 3.29 Å."}]}, {"charge": 0, "method": "HSE06", "net_spin_μB": 4, "structure": "One Hf lies 1.65 Å beyond the sheet's outer plane of atoms, in line with a site of W along the normal, with 3 S at 2.43, 2.46 and 2.50 Å and 1 W at 3.21 Å.", "largest_moments_μB": ["Hf 2.05", "W 0.31", "S 0.20", "W 0.18", "S 0.16", "W 0.16", "W 0.14"], "Bader_charges_e": ["Hf +1.09"], "one_electron_levels_in_the_gap_eV": {"HSE06": ["1.19: up, filled, 53% on Hf, 26% on S, 21% on W", "1.23: up, filled, 52% on Hf, 27% on S, 22% on W", "1.34: up, filled, 55% on Hf, 26% on S, 20% on W", "1.73: up, filled, 38% on W, 37% on S, 25% on Hf"], "r²SCAN+rVV10 with spin–orbit coupling": ["0.85: filled", "0.91: filled", "0.95: filled", "1.38: filled", "1.64: empty"]}, "nearest_atoms": ["Hf 0.00 0.00 3.24", "S -1.63 -0.89 1.68", "S 1.66 -0.86 1.63", "S 0.04 1.90 1.61", "W 0.02 0.03 0.03"], "next_states_found": [{"higher_by_eV": {"HSE06": 0.03}, "net_spin_μB": 2, "structure": "One Hf lies 1.08 Å beyond the sheet's outer plane of atoms, in a hollow, with 3 S at 2.29 and 2.43 (×2) Å and 3 W at 2.74 and 3.84 (×2) Å. Of the host's atoms, these have drawn apart: S–W from 2.40 to 3.53 Å. The sheet bends by 0.1 Å across the cell."}, {"higher_by_eV": {"HSE06": 0.05}, "net_spin_μB": 0, "structure": "One Hf lies 1.13 Å beyond the sheet's outer plane of atoms, in a hollow, with 3 S at 2.31 and 2.43 (×2) Å and 3 W at 2.76 and 3.85 (×2) Å. Of the host's atoms, these have drawn apart: S–W from 2.40 to 3.49 Å. The sheet bends by 0.2 Å across the cell."}]}, {"charge": -1, "method": "HSE06", "net_spin_μB": 1, "structure": "One Hf lies 1.00 Å beyond the sheet's outer plane of atoms, in line with a site of W along the normal, with 3 S at 2.29 and 2.41 (×2) Å and 3 W at 2.70 and 3.85 (×2) Å. Of the host's atoms, these have drawn apart: S–W from 2.40 to 3.62 Å. The sheet bends by 0.2 Å across the cell.", "largest_moments_μB": ["Hf 0.57", "W 0.09", "W 0.09", "S 0.05", "S 0.05", "W -0.05"], "Bader_charges_e": ["Hf +1.46"], "one_electron_levels_in_the_gap_eV": {"HSE06": ["0.10: up, filled, 63% on W, 35% on S", "0.33: up, filled, 46% on W, 28% on S, 26% on Hf", "1.49 (×2): up, filled, 42% on W, 34% on S, 24% on Hf", "0.12: down, filled, 64% on W, 35% on S", "0.36: down, filled, 50% on W, 29% on S, 20% on Hf", "1.56: down, filled, 56% on W, 36% on S, 7% on Hf"], "r²SCAN+rVV10 with spin–orbit coupling": ["0.07 (×2): filled", "0.18: filled", "0.23: filled", "1.12: filled", "1.21: filled", "1.25: filled", "1.68: empty"]}, "charge_correction_eV": 0.7, "nearest_atoms": ["Hf 0.00 0.00 2.68", "S -1.94 -1.12 2.19", "S 0.27 2.20 1.74", "S 2.04 -0.87 1.74", "W 0.61 0.35 0.07", "S -2.96 2.01 1.72", "S 0.26 -3.57 1.72"], "next_states_found": [{"higher_by_eV": {"HSE06": 0.19}, "net_spin_μB": 5, "structure": "One Hf lies 1.60 Å beyond the sheet's outer plane of atoms, in line with a site of W along the normal, with 3 S at 2.42 Å and 1 W at 3.18 Å."}, {"higher_by_eV": {"HSE06": 0.33}, "net_spin_μB": 3, "structure": "One Hf lies 1.18 Å beyond the sheet's outer plane of atoms, in line with a site of W along the normal, with 3 S at 2.33 and 2.42 (×2) Å and 3 W at 2.83 and 3.95 (×2) Å. Of the host's atoms, these have drawn apart: S–W from 2.40 to 3.48 Å."}]}], "lowest_neutral_shapes_of_the_search": [{"method": "r²SCAN+rVV10, roughly, in the small cell", "above_the_lowest_eV": 0.0, "net_spin_μB": 4, "structure": "One Hf lies 1.65 Å beyond the sheet's outer plane of atoms, in line with a site of W along the normal, with 3 S at 2.43, 2.47 and 2.49 Å and 1 W at 3.21 Å."}, {"method": "r²SCAN+rVV10, roughly, in the small cell", "above_the_lowest_eV": 0.14, "net_spin_μB": 2, "structure": "One Hf lies 1.10 Å beyond the sheet's outer plane of atoms, in a hollow, with 3 S at 2.28 and 2.42 (×2) Å and 3 W at 2.77 and 3.85 (×2) Å. Of the host's atoms, these have drawn apart: S–W from 2.41 to 3.52 Å."}, {"method": "r²SCAN+rVV10, roughly, in the small cell", "above_the_lowest_eV": 0.33, "net_spin_μB": 2, "structure": "One Hf lies 1.30 Å beyond the sheet's outer plane of atoms, in a hollow, with 3 S at 2.33 Å and 3 W at 3.33 and 3.38 (×2) Å."}, {"method": "r²SCAN+rVV10, roughly, in the small cell", "above_the_lowest_eV": 0.79, "net_spin_μB": 4, "structure": "One Hf lies 1.94 Å beyond the sheet's outer plane of atoms, with 3 S at 2.47 and 2.72 (×2) Å and 2 W at 3.94 Å."}], "the_same_neutral_atoms_as_another_defect": {"lower_by_eV": {"HSE06": 2.19, "r²SCAN+rVV10": 2.05}, "method": "HSE06", "net_spin_μB": 0, "structure": "One S lies 2.47 Å outwards and 0.65 Å sideways from a site of S, with 1 Hf at 2.22 Å. From it, that site's other neighbours are 3 W at 4.16 and 4.66 (×2) Å. One Hf lies 0.74 Å outwards and 0.74 Å sideways from a site of S, with 5 S at 2.22, 2.60 (×2) and 3.31 (×2) Å and 4 W at 2.87 (×2), 3.35 and 3.68 Å."}, "run_times": ["r²SCAN+rVV10 single point in our DFT code (48 atoms): 13 s on 4 vCPUs (AMD EPYC).", "r²SCAN+rVV10 rough relaxations of the search, up to eight in turn, in our DFT code, 20 runs (49 atoms): 110 to 12,548 s each on 4 vCPUs (AMD EPYC, Intel Xeon).", "relaxations with a learned potential, and not DFT (49 atoms): 5 s on one shared H100.", "relaxations with the learned potential PET-MAD, and not DFT (49 atoms): 68 s on 16 vCPUs (Intel Xeon).", "r²SCAN+rVV10 single point in our DFT code, 6 runs (108 to 109 atoms): 21 to 99 s each on 16 vCPUs (AMD EPYC).", "r²SCAN+rVV10 relaxation in our DFT code, 18 runs (109 atoms): 55 to 598 s each on 16 vCPUs (AMD EPYC, Intel Xeon).", "HSE06 single point in our DFT code (108 atoms): 15 s on one H200.", "HSE06 relaxation in our DFT code, 12 runs (109 atoms): 11 to 31 s each on one H200.", "r²SCAN+rVV10 search for a lower electronic state in our DFT code, 8 runs (109 atoms): 179 to 997 s each on 16 vCPUs (AMD EPYC, Intel Xeon).", "HSE06 search for a lower electronic state in our DFT code, 4 runs (109 atoms): 32 to 53 s each on one H200.", "HSE06 relaxation in our DFT code (109 atoms): 17 s on one H100.", "screened hybrid single point in our DFT code (108 atoms): 20 s on one H200.", "screened hybrid single point with a search for a lower electronic state in our DFT code, 4 runs (109 atoms): 63 to 76 s each on one H200.", "rev-vdW-DF2 single point in our DFT code (108 atoms): 19 s on 16 vCPUs (AMD EPYC).", "rev-vdW-DF2 relaxation with a search for a lower electronic state in our DFT code, 4 runs (109 atoms): 143 to 217 s each on 16 vCPUs (AMD EPYC, Intel Xeon).", "r²SCAN+rVV10 spin–orbit single point in our DFT code (108 atoms): 9 s on one H200.", "r²SCAN+rVV10 spin–orbit single point with a search for a lower electronic state in our DFT code, 4 runs (109 atoms): 25 to 29 s each on one H200.", "HSE06 search for a lower electronic state in our DFT code (109 atoms): 39 s on one H100.", "HSE06 search for a lower electronic state in our DFT code (109 atoms): 693 s on 32 vCPUs (Intel Xeon)."]}